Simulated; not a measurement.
{"formula": "Li2Ba3TaO6", "space_group": "P-3m1", "property": "electric field gradients and quadrupole couplings", "method": {"name": "r²SCAN", "program": "dft", "known_error": "These runs use the DFT code's usual PAW data, as the ground state did."}, "notes": ["The gradients are for atoms at rest. Vzz is the tensor's principal value of largest size. A coupling is the size of eQVzz/h, for the isotope's tabulated quadrupole moment Q (Stone, IAEA, INDC(NDS)-0833, 2021). A site's number counts its element's sites in the structure's order.", "Spin–orbit coupling is left out, which can move the gradients at and beside Ta. In our tests it moved some heavy elements' by next to nothing, and Bi's in Bi₂Se₃ by over half.", "The gradients are those of the magnetic state, whose order, uneven filling of the orbitals or slight distortion can give a site a gradient or an asymmetry that the structure's symmetry forbids. Where it makes a site's atoms differ, the largest is given. An NQR line leaves out the hyperfine field of that order, which would split it.", "The remaining notes are on the crystal's structure and ground state.", "Without a U, r²SCAN can turn an insulating oxide or halide with moments into a metal.", "r²SCAN can give a metal moments that are too large, or that the real one lacks, and can choose the wrong order."], "caution": "Some of these results are doubtful; see the notes after them.", "values": {"sites": {"Li": {"Vzz_1e21_V_per_m2": 0.3, "asymmetry": 0.0, "Vzz_axis": "along c", "isotope": "7Li", "quadrupole_coupling_size_MHz": 0.293, "highest_NQR_line_MHz": 0.147}, "Ba1": {"Vzz_1e21_V_per_m2": -30.3, "asymmetry": 0.0, "isotope": "137Ba", "quadrupole_coupling_size_MHz": 173, "highest_NQR_line_MHz": 86.4}, "Ba2": {"Vzz_1e21_V_per_m2": 12.5, "asymmetry": 0.0, "isotope": "137Ba", "quadrupole_coupling_size_MHz": 71.2, "highest_NQR_line_MHz": 35.6}, "Ta": {"Vzz_1e21_V_per_m2": -6.12, "asymmetry": 0.0, "isotope": "181Ta", "quadrupole_coupling_size_MHz": 469, "highest_NQR_line_MHz": 101}, "O": {"Vzz_1e21_V_per_m2": -1.25, "asymmetry": 0.61, "isotope": "17O", "quadrupole_coupling_size_MHz": 0.775, "highest_NQR_line_MHz": 0.219}}}, "structure": {"cell": {"a": 5.842, "c": 6.963}, "sites": [["Li", "2d", "1/3", "2/3", 0.2338], ["Ba", "1a", 0, 0, 0], ["Ba", "2d", "1/3", "2/3", 0.6429], ["Ta", "1b", 0, 0, 0.5], ["O", "6i", 0.1598, 0.8402, 0.3304]], "relaxed_in": "r²SCAN", "starting_structure": "a calculated one from the Alexandria database"}, "ground_state": {"method": "r²SCAN", "program": "dft", "energy_above_hull_meV_per_atom": 22, "magnetic_order": "ferromagnetic", "kind_of_order_is_decided_in_this_method": false}, "notes_on_the_results": {"notes": ["At Ba1, Ba2, Ta and O, a coarser mesh of k-points may change the gradient by up to a quarter, or by 0.04 × 10²¹ V/m² where it is small.", "The remaining notes are on the crystal's structure and ground state.", "The magnetic order is undecided, since no order with opposed spins was tried.", "The ground state's Fermi level lies about 1.4 eV above a gap of about 1.3 eV, with 1 electron between them for every 12 atoms."]}, "run_times": {"this_property": ["r²SCAN single point with electric field gradients (12 atoms, 972 k-points, spin-polarised): 93 s on 4 vCPUs (Intel Xeon).", "r²SCAN single point with electric field gradients on a coarser k-mesh as a check (12 atoms, 525 k-points, spin-polarised): 45 s on 4 vCPUs (Intel Xeon).", "Together these used 9.2 vCPU-minutes."]}}